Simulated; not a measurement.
{"series": "An insertion into one of a surface atom's bonds (the etchant: CF₂; the atom's end groups: H; the atom's bonds to the solid: 3; the kind of bond: one to the solid)", "what_changes": "the surface and its site, and where an atom has unlike bonds the one that breaks", "about": "These values are gathered from the members' own records, and the series may have further members that aren't given here. A pair of members is compared in the methods that have both. The methods disagree on it if two put it in opposite orders, each by more than any stated margin, and it's otherwise too close to tell if one is within that margin. Signs are counted likewise. A percentage is null where the mean size is within the margin. Agreement between methods doesn't show that they're right.", "quantities": [{"quantity": "the barrier from the lowest earlier minimum on the surface to the saddle, in eV", "methods_and_checks": [{"for": ["Ge(100)-(2×1), with one H on each dimer atom; site 1; (*Ge)₂(*GeH)GeH; bond to *Ge (a back bond)", "Ge(100)-(2×1), with one H on each dimer atom; site 1; (*Ge)₂(*GeH)GeH; bond to *GeH (a dimer bond)", "Ge(110), with one H on each top Ge atom; site 1; (*Ge)(*GeH)₂GeH; bond to *GeH (a chain bond)", "Ge(111), with one H on each top Ge atom; site 1; (*Ge)₃GeH; bond to *Ge (a back bond)", "Si(110), with one H on each top Si atom; site 1; (*Si)(*SiH)₂SiH; bond to *Si (a back bond)", "Si(110), with one H on each top Si atom; site 1; (*Si)(*SiH)₂SiH; bond to *SiH (a chain bond)"], "about": "Plane-wave PAW DFT on slabs in VASP 6.6.1, with no zero-point terms. A learned potential proposed the structures, r²SCAN+rVV10 converged them, and any other method is a single point on those. Where 17 saddles from the same search were set against experiments, mostly for small molecules on silicon and metals, r²SCAN+rVV10's energy from the gas was off by 0.38 eV on average (70% of their mean size), and too low in 16. Against seven measured activation energies of eliminations from silanes, halodisilanes and germanes in the gas, r²SCAN+rVV10 with zero-point terms was off by 0.18 eV on average (8%), and missed our mark on the changes between like reactions (0.28 eV off, or about 100% of their mean size). On those molecules ωB97M-V (7%) and CCSD(T) (5%) met our marks. These checks, and any counts of repeated searches, are from calculations in our DFT code, another code. The quickest 26 of 28 steps that were searched afresh in both codes had the same sort of outcome, though in one a search found only a part of the path. Their r²SCAN+rVV10 barriers and other energies differed by a mean 0.018 eV (under 2%), and by at most 0.05 eV but for two reaction energies (0.13 and 0.28 eV), whose searches probably found different products. The other 2 weren't compared. RPBE has no dispersion term, so can put a state that dispersion binds, as it does a large adsorbed molecule, far too high. The methods' agreement is therefore also counted without it. A value “on a cluster” is a hybrid's on the slab, corrected to the named method on a cluster that is cut from it, and so isn't independent of that hybrid's."}, {"for": ["Ge(110), with one H on each top Ge atom; site 1; (*Ge)(*GeH)₂GeH; bond to *Ge (a back bond)"], "about": "Plane-wave PAW DFT on slabs in VASP 6.6.1, with no zero-point terms. A learned potential proposed the structures, r²SCAN+rVV10 converged them, and any other method is a single point on those. Where 17 saddles from the same search were set against experiments, mostly for small molecules on silicon and metals, r²SCAN+rVV10's energy from the gas was off by 0.38 eV on average (70% of their mean size), and too low in 16. Against seven measured activation energies of eliminations from silanes, halodisilanes and germanes in the gas, r²SCAN+rVV10 with zero-point terms was off by 0.18 eV on average (8%), and missed our mark on the changes between like reactions (0.28 eV off, or about 100% of their mean size). On those molecules ωB97M-V (7%) and CCSD(T) (5%) met our marks. These checks, and any counts of repeated searches, are from calculations in our DFT code, another code. The quickest 26 of 28 steps that were searched afresh in both codes had the same sort of outcome, though in one a search found only a part of the path. Their r²SCAN+rVV10 barriers and other energies differed by a mean 0.018 eV (under 2%), and by at most 0.05 eV but for two reaction energies (0.13 and 0.28 eV), whose searches probably found different products. The other 2 weren't compared. RPBE has no dispersion term, so can put a state that dispersion binds, as it does a large adsorbed molecule, far too high. The methods' agreement is therefore also counted without it."}], "members": [{"member": "Ge(100)-(2×1), with one H on each dimer atom; site 1; (*Ge)₂(*GeH)GeH; bond to *Ge (a back bond)", "r²SCAN+rVV10": 0.4, "HSE06-D3(BJ)": 0.6, "rev-vdW-DF2": 0.35, "RPBE": 0.59, "ωB97M-V on a cluster": 0.96}, {"member": "Ge(100)-(2×1), with one H on each dimer atom; site 1; (*Ge)₂(*GeH)GeH; bond to *GeH (a dimer bond)", "r²SCAN+rVV10": 0.58, "HSE06-D3(BJ)": 0.76, "rev-vdW-DF2": 0.51, "RPBE": 0.71, "ωB97M-V on a cluster": 1.11}, {"member": "Ge(110), with one H on each top Ge atom; site 1; (*Ge)(*GeH)₂GeH; bond to *Ge (a back bond)", "note": "No path was found."}, {"member": "Ge(110), with one H on each top Ge atom; site 1; (*Ge)(*GeH)₂GeH; bond to *GeH (a chain bond)", "note": "Its own record lists a doubt.", "r²SCAN+rVV10": 0.63, "HSE06-D3(BJ)": 0.84, "rev-vdW-DF2": 0.52, "RPBE": 0.78, "ωB97M-V on a cluster": 1.21}, {"member": "Ge(111), with one H on each top Ge atom; site 1; (*Ge)₃GeH; bond to *Ge (a back bond)", "r²SCAN+rVV10": 0.66, "HSE06-D3(BJ)": 0.9, "rev-vdW-DF2": 0.53, "RPBE": 0.84, "ωB97M-V on a cluster": 1.25}, {"member": "Si(110), with one H on each top Si atom; site 1; (*Si)(*SiH)₂SiH; bond to *Si (a back bond)", "r²SCAN+rVV10": 1.34, "CCSD(T) on a cluster": 1.8, "HSE06-D3(BJ)": 1.51, "rev-vdW-DF2": 1.32, "RPBE": 1.94, "ωB97M-V on a cluster": 1.76}, {"member": "Si(110), with one H on each top Si atom; site 1; (*Si)(*SiH)₂SiH; bond to *SiH (a chain bond)", "r²SCAN+rVV10": 0.33, "CCSD(T) on a cluster": 0.82, "HSE06-D3(BJ)": 0.51, "rev-vdW-DF2": 0.3, "RPBE": 0.58, "ωB97M-V on a cluster": 0.81}], "agreement": {"margin": 0.03, "all methods but RPBE and ωB97M-V on a cluster and CCSD(T) on a cluster": {"on_each_member's_sign": {"agree": 6, "disagree": 0}, "on_each_pair's_order": {"agree": 12, "disagree": 0, "too_close_to_tell": 3}}, "all methods": {"on_each_member's_sign": {"agree": 6, "disagree": 0}, "on_each_pair's_order": {"agree": 11, "disagree": 0, "too_close_to_tell": 4}}, "HSE06-D3(BJ) against r²SCAN+rVV10": {"on_each_member's_sign": {"agree": 6, "disagree": 0}, "on_each_pair's_order": {"agree": 14, "disagree": 0, "too_close_to_tell": 1}, "mean_difference": 0.197, "mean_absolute_difference_as_percent_of_the_mean_size": 29.9, "mean_absolute_difference_in_changes_between_members_as_percent_of_their_mean_size": 7.8}, "rev-vdW-DF2 against r²SCAN+rVV10": {"on_each_member's_sign": {"agree": 6, "disagree": 0}, "on_each_pair's_order": {"agree": 12, "disagree": 0, "too_close_to_tell": 3}, "mean_difference": -0.0683, "mean_absolute_difference_as_percent_of_the_mean_size": 10.4, "mean_absolute_difference_in_changes_between_members_as_percent_of_their_mean_size": 13.8}, "RPBE against r²SCAN+rVV10": {"on_each_member's_sign": {"agree": 6, "disagree": 0}, "on_each_pair's_order": {"agree": 13, "disagree": 0, "too_close_to_tell": 2}, "mean_difference": 0.25, "mean_absolute_difference_as_percent_of_the_mean_size": 38.1, "mean_absolute_difference_in_changes_between_members_as_percent_of_their_mean_size": 45.2}, "ωB97M-V on a cluster against r²SCAN+rVV10": {"on_each_member's_sign": {"agree": 6, "disagree": 0}, "on_each_pair's_order": {"agree": 14, "disagree": 0, "too_close_to_tell": 1}, "mean_difference": 0.527, "mean_absolute_difference_as_percent_of_the_mean_size": 80.2, "mean_absolute_difference_in_changes_between_members_as_percent_of_their_mean_size": 20.1}, "CCSD(T) on a cluster against r²SCAN+rVV10": {"on_each_member's_sign": {"agree": 2, "disagree": 0}, "on_each_pair's_order": {"agree": 1, "disagree": 0}, "mean_difference": 0.475, "mean_absolute_difference_as_percent_of_the_mean_size": 56.9, "mean_absolute_difference_in_changes_between_members_as_percent_of_their_mean_size": 3.0}}}, {"quantity": "the largest rise on the whole way from the reactants to the products, any desorption included, in eV", "methods_and_checks": [{"for": ["Ge(100)-(2×1), with one H on each dimer atom; site 1; (*Ge)₂(*GeH)GeH; bond to *Ge (a back bond)", "Ge(100)-(2×1), with one H on each dimer atom; site 1; (*Ge)₂(*GeH)GeH; bond to *GeH (a dimer bond)", "Ge(110), with one H on each top Ge atom; site 1; (*Ge)(*GeH)₂GeH; bond to *GeH (a chain bond)", "Ge(111), with one H on each top Ge atom; site 1; (*Ge)₃GeH; bond to *Ge (a back bond)", "Si(110), with one H on each top Si atom; site 1; (*Si)(*SiH)₂SiH; bond to *Si (a back bond)", "Si(110), with one H on each top Si atom; site 1; (*Si)(*SiH)₂SiH; bond to *SiH (a chain bond)"], "about": "Plane-wave PAW DFT on slabs in VASP 6.6.1, with no zero-point terms. A learned potential proposed the structures, r²SCAN+rVV10 converged them, and any other method is a single point on those. Where 17 saddles from the same search were set against experiments, mostly for small molecules on silicon and metals, r²SCAN+rVV10's energy from the gas was off by 0.38 eV on average (70% of their mean size), and too low in 16. Against seven measured activation energies of eliminations from silanes, halodisilanes and germanes in the gas, r²SCAN+rVV10 with zero-point terms was off by 0.18 eV on average (8%), and missed our mark on the changes between like reactions (0.28 eV off, or about 100% of their mean size). On those molecules ωB97M-V (7%) and CCSD(T) (5%) met our marks. These checks, and any counts of repeated searches, are from calculations in our DFT code, another code. The quickest 26 of 28 steps that were searched afresh in both codes had the same sort of outcome, though in one a search found only a part of the path. Their r²SCAN+rVV10 barriers and other energies differed by a mean 0.018 eV (under 2%), and by at most 0.05 eV but for two reaction energies (0.13 and 0.28 eV), whose searches probably found different products. The other 2 weren't compared. RPBE has no dispersion term, so can put a state that dispersion binds, as it does a large adsorbed molecule, far too high. The methods' agreement is therefore also counted without it. A value “on a cluster” is a hybrid's on the slab, corrected to the named method on a cluster that is cut from it, and so isn't independent of that hybrid's."}, {"for": ["Ge(110), with one H on each top Ge atom; site 1; (*Ge)(*GeH)₂GeH; bond to *Ge (a back bond)"], "about": "Plane-wave PAW DFT on slabs in VASP 6.6.1, with no zero-point terms. A learned potential proposed the structures, r²SCAN+rVV10 converged them, and any other method is a single point on those. Where 17 saddles from the same search were set against experiments, mostly for small molecules on silicon and metals, r²SCAN+rVV10's energy from the gas was off by 0.38 eV on average (70% of their mean size), and too low in 16. Against seven measured activation energies of eliminations from silanes, halodisilanes and germanes in the gas, r²SCAN+rVV10 with zero-point terms was off by 0.18 eV on average (8%), and missed our mark on the changes between like reactions (0.28 eV off, or about 100% of their mean size). On those molecules ωB97M-V (7%) and CCSD(T) (5%) met our marks. These checks, and any counts of repeated searches, are from calculations in our DFT code, another code. The quickest 26 of 28 steps that were searched afresh in both codes had the same sort of outcome, though in one a search found only a part of the path. Their r²SCAN+rVV10 barriers and other energies differed by a mean 0.018 eV (under 2%), and by at most 0.05 eV but for two reaction energies (0.13 and 0.28 eV), whose searches probably found different products. The other 2 weren't compared. RPBE has no dispersion term, so can put a state that dispersion binds, as it does a large adsorbed molecule, far too high. The methods' agreement is therefore also counted without it."}], "members": [{"member": "Ge(100)-(2×1), with one H on each dimer atom; site 1; (*Ge)₂(*GeH)GeH; bond to *Ge (a back bond)", "r²SCAN+rVV10": 0.4, "HSE06-D3(BJ)": 0.6, "rev-vdW-DF2": 0.35, "RPBE": 0.82, "ωB97M-V on a cluster": 0.96}, {"member": "Ge(100)-(2×1), with one H on each dimer atom; site 1; (*Ge)₂(*GeH)GeH; bond to *GeH (a dimer bond)", "r²SCAN+rVV10": 0.58, "HSE06-D3(BJ)": 0.76, "rev-vdW-DF2": 0.51, "RPBE": 0.83, "ωB97M-V on a cluster": 1.11}, {"member": "Ge(110), with one H on each top Ge atom; site 1; (*Ge)(*GeH)₂GeH; bond to *Ge (a back bond)", "note": "No path was found."}, {"member": "Ge(110), with one H on each top Ge atom; site 1; (*Ge)(*GeH)₂GeH; bond to *GeH (a chain bond)", "note": "Its own record lists a doubt.", "r²SCAN+rVV10": 0.63, "HSE06-D3(BJ)": 0.84, "rev-vdW-DF2": 0.52, "RPBE": 0.85, "ωB97M-V on a cluster": 1.21}, {"member": "Ge(111), with one H on each top Ge atom; site 1; (*Ge)₃GeH; bond to *Ge (a back bond)", "r²SCAN+rVV10": 0.66, "HSE06-D3(BJ)": 0.9, "rev-vdW-DF2": 0.53, "RPBE": 0.95, "ωB97M-V on a cluster": 1.25}, {"member": "Si(110), with one H on each top Si atom; site 1; (*Si)(*SiH)₂SiH; bond to *Si (a back bond)", "r²SCAN+rVV10": 1.34, "CCSD(T) on a cluster": 1.8, "HSE06-D3(BJ)": 1.51, "rev-vdW-DF2": 1.32, "RPBE": 2.03, "ωB97M-V on a cluster": 1.76}, {"member": "Si(110), with one H on each top Si atom; site 1; (*Si)(*SiH)₂SiH; bond to *SiH (a chain bond)", "r²SCAN+rVV10": 0.33, "CCSD(T) on a cluster": 0.82, "HSE06-D3(BJ)": 0.51, "rev-vdW-DF2": 0.3, "RPBE": 0.66, "ωB97M-V on a cluster": 0.81}], "agreement": {"margin": 0.03, "all methods but RPBE and ωB97M-V on a cluster and CCSD(T) on a cluster": {"on_each_member's_sign": {"agree": 6, "disagree": 0}, "on_each_pair's_order": {"agree": 12, "disagree": 0, "too_close_to_tell": 3}}, "all methods": {"on_each_member's_sign": {"agree": 6, "disagree": 0}, "on_each_pair's_order": {"agree": 10, "disagree": 0, "too_close_to_tell": 5}}, "HSE06-D3(BJ) against r²SCAN+rVV10": {"on_each_member's_sign": {"agree": 6, "disagree": 0}, "on_each_pair's_order": {"agree": 14, "disagree": 0, "too_close_to_tell": 1}, "mean_difference": 0.197, "mean_absolute_difference_as_percent_of_the_mean_size": 29.9, "mean_absolute_difference_in_changes_between_members_as_percent_of_their_mean_size": 7.8}, "rev-vdW-DF2 against r²SCAN+rVV10": {"on_each_member's_sign": {"agree": 6, "disagree": 0}, "on_each_pair's_order": {"agree": 12, "disagree": 0, "too_close_to_tell": 3}, "mean_difference": -0.0683, "mean_absolute_difference_as_percent_of_the_mean_size": 10.4, "mean_absolute_difference_in_changes_between_members_as_percent_of_their_mean_size": 13.8}, "RPBE against r²SCAN+rVV10": {"on_each_member's_sign": {"agree": 6, "disagree": 0}, "on_each_pair's_order": {"agree": 11, "disagree": 0, "too_close_to_tell": 4}, "mean_difference": 0.367, "mean_absolute_difference_as_percent_of_the_mean_size": 55.8, "mean_absolute_difference_in_changes_between_members_as_percent_of_their_mean_size": 49.3}, "ωB97M-V on a cluster against r²SCAN+rVV10": {"on_each_member's_sign": {"agree": 6, "disagree": 0}, "on_each_pair's_order": {"agree": 14, "disagree": 0, "too_close_to_tell": 1}, "mean_difference": 0.527, "mean_absolute_difference_as_percent_of_the_mean_size": 80.2, "mean_absolute_difference_in_changes_between_members_as_percent_of_their_mean_size": 20.1}, "CCSD(T) on a cluster against r²SCAN+rVV10": {"on_each_member's_sign": {"agree": 2, "disagree": 0}, "on_each_pair's_order": {"agree": 1, "disagree": 0}, "mean_difference": 0.475, "mean_absolute_difference_as_percent_of_the_mean_size": 56.9, "mean_absolute_difference_in_changes_between_members_as_percent_of_their_mean_size": 3.0}}}, {"quantity": "the saddle's energy from the gas, in eV", "methods_and_checks": [{"for": ["Ge(100)-(2×1), with one H on each dimer atom; site 1; (*Ge)₂(*GeH)GeH; bond to *Ge (a back bond)", "Ge(100)-(2×1), with one H on each dimer atom; site 1; (*Ge)₂(*GeH)GeH; bond to *GeH (a dimer bond)", "Ge(110), with one H on each top Ge atom; site 1; (*Ge)(*GeH)₂GeH; bond to *GeH (a chain bond)", "Ge(111), with one H on each top Ge atom; site 1; (*Ge)₃GeH; bond to *Ge (a back bond)", "Si(110), with one H on each top Si atom; site 1; (*Si)(*SiH)₂SiH; bond to *Si (a back bond)", "Si(110), with one H on each top Si atom; site 1; (*Si)(*SiH)₂SiH; bond to *SiH (a chain bond)"], "about": "Plane-wave PAW DFT on slabs in VASP 6.6.1, with no zero-point terms. A learned potential proposed the structures, r²SCAN+rVV10 converged them, and any other method is a single point on those. Where 17 saddles from the same search were set against experiments, mostly for small molecules on silicon and metals, r²SCAN+rVV10's energy from the gas was off by 0.38 eV on average (70% of their mean size), and too low in 16. Against seven measured activation energies of eliminations from silanes, halodisilanes and germanes in the gas, r²SCAN+rVV10 with zero-point terms was off by 0.18 eV on average (8%), and missed our mark on the changes between like reactions (0.28 eV off, or about 100% of their mean size). On those molecules ωB97M-V (7%) and CCSD(T) (5%) met our marks. These checks, and any counts of repeated searches, are from calculations in our DFT code, another code. The quickest 26 of 28 steps that were searched afresh in both codes had the same sort of outcome, though in one a search found only a part of the path. Their r²SCAN+rVV10 barriers and other energies differed by a mean 0.018 eV (under 2%), and by at most 0.05 eV but for two reaction energies (0.13 and 0.28 eV), whose searches probably found different products. The other 2 weren't compared. RPBE has no dispersion term, so can put a state that dispersion binds, as it does a large adsorbed molecule, far too high. The methods' agreement is therefore also counted without it. A value “on a cluster” is a hybrid's on the slab, corrected to the named method on a cluster that is cut from it, and so isn't independent of that hybrid's."}, {"for": ["Ge(110), with one H on each top Ge atom; site 1; (*Ge)(*GeH)₂GeH; bond to *Ge (a back bond)"], "about": "Plane-wave PAW DFT on slabs in VASP 6.6.1, with no zero-point terms. A learned potential proposed the structures, r²SCAN+rVV10 converged them, and any other method is a single point on those. Where 17 saddles from the same search were set against experiments, mostly for small molecules on silicon and metals, r²SCAN+rVV10's energy from the gas was off by 0.38 eV on average (70% of their mean size), and too low in 16. Against seven measured activation energies of eliminations from silanes, halodisilanes and germanes in the gas, r²SCAN+rVV10 with zero-point terms was off by 0.18 eV on average (8%), and missed our mark on the changes between like reactions (0.28 eV off, or about 100% of their mean size). On those molecules ωB97M-V (7%) and CCSD(T) (5%) met our marks. These checks, and any counts of repeated searches, are from calculations in our DFT code, another code. The quickest 26 of 28 steps that were searched afresh in both codes had the same sort of outcome, though in one a search found only a part of the path. Their r²SCAN+rVV10 barriers and other energies differed by a mean 0.018 eV (under 2%), and by at most 0.05 eV but for two reaction energies (0.13 and 0.28 eV), whose searches probably found different products. The other 2 weren't compared. RPBE has no dispersion term, so can put a state that dispersion binds, as it does a large adsorbed molecule, far too high. The methods' agreement is therefore also counted without it."}], "members": [{"member": "Ge(100)-(2×1), with one H on each dimer atom; site 1; (*Ge)₂(*GeH)GeH; bond to *Ge (a back bond)", "r²SCAN+rVV10": 0.18, "HSE06-D3(BJ)": 0.42, "rev-vdW-DF2": 0.17, "RPBE": 0.82, "ωB97M-V on a cluster": 0.77}, {"member": "Ge(100)-(2×1), with one H on each dimer atom; site 1; (*Ge)₂(*GeH)GeH; bond to *GeH (a dimer bond)", "r²SCAN+rVV10": 0.38, "HSE06-D3(BJ)": 0.6, "rev-vdW-DF2": 0.34, "RPBE": 0.83, "ωB97M-V on a cluster": 0.95}, {"member": "Ge(110), with one H on each top Ge atom; site 1; (*Ge)(*GeH)₂GeH; bond to *Ge (a back bond)", "note": "No path was found."}, {"member": "Ge(110), with one H on each top Ge atom; site 1; (*Ge)(*GeH)₂GeH; bond to *GeH (a chain bond)", "note": "Its own record lists a doubt.", "r²SCAN+rVV10": 0.47, "HSE06-D3(BJ)": 0.69, "rev-vdW-DF2": 0.37, "RPBE": 0.85, "ωB97M-V on a cluster": 1.06}, {"member": "Ge(111), with one H on each top Ge atom; site 1; (*Ge)₃GeH; bond to *Ge (a back bond)", "r²SCAN+rVV10": 0.51, "HSE06-D3(BJ)": 0.77, "rev-vdW-DF2": 0.39, "RPBE": 0.95, "ωB97M-V on a cluster": 1.14}, {"member": "Si(110), with one H on each top Si atom; site 1; (*Si)(*SiH)₂SiH; bond to *Si (a back bond)", "r²SCAN+rVV10": 1.19, "CCSD(T) on a cluster": 1.67, "HSE06-D3(BJ)": 1.38, "rev-vdW-DF2": 1.17, "RPBE": 2.03, "ωB97M-V on a cluster": 1.64}, {"member": "Si(110), with one H on each top Si atom; site 1; (*Si)(*SiH)₂SiH; bond to *SiH (a chain bond)", "r²SCAN+rVV10": 0.18, "CCSD(T) on a cluster": 0.7, "HSE06-D3(BJ)": 0.38, "rev-vdW-DF2": 0.15, "RPBE": 0.66, "ωB97M-V on a cluster": 0.67}], "agreement": {"margin": 0.03, "all methods but RPBE and ωB97M-V on a cluster and CCSD(T) on a cluster": {"on_each_member's_sign": {"agree": 6, "disagree": 0}, "on_each_pair's_order": {"agree": 12, "disagree": 0, "too_close_to_tell": 3}}, "all methods": {"on_each_member's_sign": {"agree": 6, "disagree": 0}, "on_each_pair's_order": {"agree": 10, "disagree": 0, "too_close_to_tell": 5}}, "HSE06-D3(BJ) against r²SCAN+rVV10": {"on_each_member's_sign": {"agree": 6, "disagree": 0}, "on_each_pair's_order": {"agree": 14, "disagree": 0, "too_close_to_tell": 1}, "mean_difference": 0.222, "mean_absolute_difference_as_percent_of_the_mean_size": 45.7, "mean_absolute_difference_in_changes_between_members_as_percent_of_their_mean_size": 7.7}, "rev-vdW-DF2 against r²SCAN+rVV10": {"on_each_member's_sign": {"agree": 6, "disagree": 0}, "on_each_pair's_order": {"agree": 12, "disagree": 0, "too_close_to_tell": 3}, "mean_difference": -0.0533, "mean_absolute_difference_as_percent_of_the_mean_size": 11.0, "mean_absolute_difference_in_changes_between_members_as_percent_of_their_mean_size": 13.1}, "RPBE against r²SCAN+rVV10": {"on_each_member's_sign": {"agree": 6, "disagree": 0}, "on_each_pair's_order": {"agree": 11, "disagree": 0, "too_close_to_tell": 4}, "mean_difference": 0.538, "mean_absolute_difference_as_percent_of_the_mean_size": 111.0, "mean_absolute_difference_in_changes_between_members_as_percent_of_their_mean_size": 47.8}, "ωB97M-V on a cluster against r²SCAN+rVV10": {"on_each_member's_sign": {"agree": 6, "disagree": 0}, "on_each_pair's_order": {"agree": 14, "disagree": 0, "too_close_to_tell": 1}, "mean_difference": 0.553, "mean_absolute_difference_as_percent_of_the_mean_size": 114.1, "mean_absolute_difference_in_changes_between_members_as_percent_of_their_mean_size": 19.9}, "CCSD(T) on a cluster against r²SCAN+rVV10": {"on_each_member's_sign": {"agree": 2, "disagree": 0}, "on_each_pair's_order": {"agree": 1, "disagree": 0}, "mean_difference": 0.5, "mean_absolute_difference_as_percent_of_the_mean_size": 73.0, "mean_absolute_difference_in_changes_between_members_as_percent_of_their_mean_size": 4.0}}}, {"quantity": "the adsorption energy, in eV", "methods_and_checks": [{"for": ["Ge(100)-(2×1), with one H on each dimer atom; site 1; (*Ge)₂(*GeH)GeH; bond to *Ge (a back bond)", "Ge(100)-(2×1), with one H on each dimer atom; site 1; (*Ge)₂(*GeH)GeH; bond to *GeH (a dimer bond)", "Ge(110), with one H on each top Ge atom; site 1; (*Ge)(*GeH)₂GeH; bond to *GeH (a chain bond)", "Ge(111), with one H on each top Ge atom; site 1; (*Ge)₃GeH; bond to *Ge (a back bond)", "Si(110), with one H on each top Si atom; site 1; (*Si)(*SiH)₂SiH; bond to *Si (a back bond)", "Si(110), with one H on each top Si atom; site 1; (*Si)(*SiH)₂SiH; bond to *SiH (a chain bond)"], "about": "Plane-wave PAW DFT on slabs in VASP 6.6.1, with no zero-point terms. A learned potential proposed the structures, r²SCAN+rVV10 converged them, and any other method is a single point on those. Where 17 saddles from the same search were set against experiments, mostly for small molecules on silicon and metals, r²SCAN+rVV10's energy from the gas was off by 0.38 eV on average (70% of their mean size), and too low in 16. Against seven measured activation energies of eliminations from silanes, halodisilanes and germanes in the gas, r²SCAN+rVV10 with zero-point terms was off by 0.18 eV on average (8%), and missed our mark on the changes between like reactions (0.28 eV off, or about 100% of their mean size). On those molecules ωB97M-V (7%) and CCSD(T) (5%) met our marks. These checks, and any counts of repeated searches, are from calculations in our DFT code, another code. The quickest 26 of 28 steps that were searched afresh in both codes had the same sort of outcome, though in one a search found only a part of the path. Their r²SCAN+rVV10 barriers and other energies differed by a mean 0.018 eV (under 2%), and by at most 0.05 eV but for two reaction energies (0.13 and 0.28 eV), whose searches probably found different products. The other 2 weren't compared. RPBE has no dispersion term, so can put a state that dispersion binds, as it does a large adsorbed molecule, far too high. The methods' agreement is therefore also counted without it. A value “on a cluster” is a hybrid's on the slab, corrected to the named method on a cluster that is cut from it, and so isn't independent of that hybrid's."}, {"for": ["Ge(110), with one H on each top Ge atom; site 1; (*Ge)(*GeH)₂GeH; bond to *Ge (a back bond)"], "about": "Plane-wave PAW DFT on slabs in VASP 6.6.1, with no zero-point terms. A learned potential proposed the structures, r²SCAN+rVV10 converged them, and any other method is a single point on those. Where 17 saddles from the same search were set against experiments, mostly for small molecules on silicon and metals, r²SCAN+rVV10's energy from the gas was off by 0.38 eV on average (70% of their mean size), and too low in 16. Against seven measured activation energies of eliminations from silanes, halodisilanes and germanes in the gas, r²SCAN+rVV10 with zero-point terms was off by 0.18 eV on average (8%), and missed our mark on the changes between like reactions (0.28 eV off, or about 100% of their mean size). On those molecules ωB97M-V (7%) and CCSD(T) (5%) met our marks. These checks, and any counts of repeated searches, are from calculations in our DFT code, another code. The quickest 26 of 28 steps that were searched afresh in both codes had the same sort of outcome, though in one a search found only a part of the path. Their r²SCAN+rVV10 barriers and other energies differed by a mean 0.018 eV (under 2%), and by at most 0.05 eV but for two reaction energies (0.13 and 0.28 eV), whose searches probably found different products. The other 2 weren't compared. RPBE has no dispersion term, so can put a state that dispersion binds, as it does a large adsorbed molecule, far too high. The methods' agreement is therefore also counted without it."}], "members": [{"member": "Ge(100)-(2×1), with one H on each dimer atom; site 1; (*Ge)₂(*GeH)GeH; bond to *Ge (a back bond)", "r²SCAN+rVV10": -0.22, "HSE06-D3(BJ)": -0.18, "rev-vdW-DF2": -0.18, "RPBE": 0.22, "ωB97M-V on a cluster": -0.19}, {"member": "Ge(100)-(2×1), with one H on each dimer atom; site 1; (*Ge)₂(*GeH)GeH; bond to *GeH (a dimer bond)", "r²SCAN+rVV10": -0.2, "HSE06-D3(BJ)": -0.16, "rev-vdW-DF2": -0.16, "RPBE": 0.12, "ωB97M-V on a cluster": -0.16}, {"member": "Ge(110), with one H on each top Ge atom; site 1; (*Ge)(*GeH)₂GeH; bond to *Ge (a back bond)", "note": "Its own record lists a doubt.", "r²SCAN+rVV10": -0.13, "HSE06-D3(BJ)": -0.13, "rev-vdW-DF2": -0.13, "RPBE": 0.08}, {"member": "Ge(110), with one H on each top Ge atom; site 1; (*Ge)(*GeH)₂GeH; bond to *GeH (a chain bond)", "note": "Its own record lists a doubt.", "r²SCAN+rVV10": -0.17, "HSE06-D3(BJ)": -0.14, "rev-vdW-DF2": -0.15, "RPBE": 0.07, "ωB97M-V on a cluster": -0.14}, {"member": "Ge(111), with one H on each top Ge atom; site 1; (*Ge)₃GeH; bond to *Ge (a back bond)", "r²SCAN+rVV10": -0.14, "HSE06-D3(BJ)": -0.13, "rev-vdW-DF2": -0.14, "RPBE": 0.11, "ωB97M-V on a cluster": -0.12}, {"member": "Si(110), with one H on each top Si atom; site 1; (*Si)(*SiH)₂SiH; bond to *Si (a back bond)", "r²SCAN+rVV10": -0.16, "CCSD(T) on a cluster": -0.13, "HSE06-D3(BJ)": -0.13, "rev-vdW-DF2": -0.15, "RPBE": 0.09, "ωB97M-V on a cluster": -0.13}, {"member": "Si(110), with one H on each top Si atom; site 1; (*Si)(*SiH)₂SiH; bond to *SiH (a chain bond)", "r²SCAN+rVV10": -0.16, "CCSD(T) on a cluster": -0.12, "HSE06-D3(BJ)": -0.13, "rev-vdW-DF2": -0.15, "RPBE": 0.09, "ωB97M-V on a cluster": -0.13}], "agreement": {"margin": 0.03, "all methods but RPBE and ωB97M-V on a cluster and CCSD(T) on a cluster": {"on_each_member's_sign": {"agree": 7, "disagree": 0}, "on_each_pair's_order": {"agree": 2, "disagree": 0, "too_close_to_tell": 19}}, "all methods": {"on_each_member's_sign": {"agree": 0, "disagree": 7}, "on_each_pair's_order": {"agree": 0, "disagree": 6, "too_close_to_tell": 15}}, "HSE06-D3(BJ) against r²SCAN+rVV10": {"on_each_member's_sign": {"agree": 7, "disagree": 0}, "on_each_pair's_order": {"agree": 5, "disagree": 0, "too_close_to_tell": 16}, "mean_difference": 0.0257, "mean_absolute_difference_as_percent_of_the_mean_size": 15.3, "mean_absolute_difference_in_changes_between_members_as_percent_of_their_mean_size": 45.0}, "rev-vdW-DF2 against r²SCAN+rVV10": {"on_each_member's_sign": {"agree": 7, "disagree": 0}, "on_each_pair's_order": {"agree": 2, "disagree": 0, "too_close_to_tell": 19}, "mean_difference": 0.0171, "mean_absolute_difference_as_percent_of_the_mean_size": 10.2, "mean_absolute_difference_in_changes_between_members_as_percent_of_their_mean_size": 52.5}, "RPBE against r²SCAN+rVV10": {"on_each_member's_sign": {"agree": 0, "disagree": 7}, "on_each_pair's_order": {"agree": 0, "disagree": 6, "too_close_to_tell": 15}, "mean_difference": 0.28, "mean_absolute_difference_as_percent_of_the_mean_size": 166.1, "mean_absolute_difference_in_changes_between_members_as_percent_of_their_mean_size": 212.5}, "ωB97M-V on a cluster against r²SCAN+rVV10": {"on_each_member's_sign": {"agree": 6, "disagree": 0}, "on_each_pair's_order": {"agree": 5, "disagree": 0, "too_close_to_tell": 10}, "mean_difference": 0.03, "mean_absolute_difference_as_percent_of_the_mean_size": 17.1, "mean_absolute_difference_in_changes_between_members_as_percent_of_their_mean_size": 18.9}, "CCSD(T) on a cluster against r²SCAN+rVV10": {"on_each_member's_sign": {"agree": 2, "disagree": 0}, "on_each_pair's_order": {"agree": 0, "disagree": 0, "too_close_to_tell": 1}, "mean_difference": 0.035, "mean_absolute_difference_as_percent_of_the_mean_size": 21.9, "mean_absolute_difference_in_changes_between_members_as_percent_of_their_mean_size": null}}}, {"quantity": "the reaction energy, in eV", "methods_and_checks": [{"for": ["Ge(100)-(2×1), with one H on each dimer atom; site 1; (*Ge)₂(*GeH)GeH; bond to *Ge (a back bond)", "Ge(100)-(2×1), with one H on each dimer atom; site 1; (*Ge)₂(*GeH)GeH; bond to *GeH (a dimer bond)", "Ge(110), with one H on each top Ge atom; site 1; (*Ge)(*GeH)₂GeH; bond to *GeH (a chain bond)", "Ge(111), with one H on each top Ge atom; site 1; (*Ge)₃GeH; bond to *Ge (a back bond)", "Si(110), with one H on each top Si atom; site 1; (*Si)(*SiH)₂SiH; bond to *Si (a back bond)", "Si(110), with one H on each top Si atom; site 1; (*Si)(*SiH)₂SiH; bond to *SiH (a chain bond)"], "about": "Plane-wave PAW DFT on slabs in VASP 6.6.1, with no zero-point terms. A learned potential proposed the structures, r²SCAN+rVV10 converged them, and any other method is a single point on those. Where 17 saddles from the same search were set against experiments, mostly for small molecules on silicon and metals, r²SCAN+rVV10's energy from the gas was off by 0.38 eV on average (70% of their mean size), and too low in 16. Against seven measured activation energies of eliminations from silanes, halodisilanes and germanes in the gas, r²SCAN+rVV10 with zero-point terms was off by 0.18 eV on average (8%), and missed our mark on the changes between like reactions (0.28 eV off, or about 100% of their mean size). On those molecules ωB97M-V (7%) and CCSD(T) (5%) met our marks. These checks, and any counts of repeated searches, are from calculations in our DFT code, another code. The quickest 26 of 28 steps that were searched afresh in both codes had the same sort of outcome, though in one a search found only a part of the path. Their r²SCAN+rVV10 barriers and other energies differed by a mean 0.018 eV (under 2%), and by at most 0.05 eV but for two reaction energies (0.13 and 0.28 eV), whose searches probably found different products. The other 2 weren't compared. RPBE has no dispersion term, so can put a state that dispersion binds, as it does a large adsorbed molecule, far too high. The methods' agreement is therefore also counted without it. A value “on a cluster” is a hybrid's on the slab, corrected to the named method on a cluster that is cut from it, and so isn't independent of that hybrid's."}, {"for": ["Ge(110), with one H on each top Ge atom; site 1; (*Ge)(*GeH)₂GeH; bond to *Ge (a back bond)"], "about": "Plane-wave PAW DFT on slabs in VASP 6.6.1, with no zero-point terms. A learned potential proposed the structures, r²SCAN+rVV10 converged them, and any other method is a single point on those. Where 17 saddles from the same search were set against experiments, mostly for small molecules on silicon and metals, r²SCAN+rVV10's energy from the gas was off by 0.38 eV on average (70% of their mean size), and too low in 16. Against seven measured activation energies of eliminations from silanes, halodisilanes and germanes in the gas, r²SCAN+rVV10 with zero-point terms was off by 0.18 eV on average (8%), and missed our mark on the changes between like reactions (0.28 eV off, or about 100% of their mean size). On those molecules ωB97M-V (7%) and CCSD(T) (5%) met our marks. These checks, and any counts of repeated searches, are from calculations in our DFT code, another code. The quickest 26 of 28 steps that were searched afresh in both codes had the same sort of outcome, though in one a search found only a part of the path. Their r²SCAN+rVV10 barriers and other energies differed by a mean 0.018 eV (under 2%), and by at most 0.05 eV but for two reaction energies (0.13 and 0.28 eV), whose searches probably found different products. The other 2 weren't compared. RPBE has no dispersion term, so can put a state that dispersion binds, as it does a large adsorbed molecule, far too high. The methods' agreement is therefore also counted without it."}], "members": [{"member": "Ge(100)-(2×1), with one H on each dimer atom; site 1; (*Ge)₂(*GeH)GeH; bond to *Ge (a back bond)", "r²SCAN+rVV10": -1.52, "HSE06-D3(BJ)": -1.4, "rev-vdW-DF2": -1.35, "RPBE": -0.65, "ωB97M-V on a cluster": -1.3}, {"member": "Ge(100)-(2×1), with one H on each dimer atom; site 1; (*Ge)₂(*GeH)GeH; bond to *GeH (a dimer bond)", "r²SCAN+rVV10": -2.15, "HSE06-D3(BJ)": -2.06, "rev-vdW-DF2": -2.01, "RPBE": -1.43, "ωB97M-V on a cluster": -1.94}, {"member": "Ge(110), with one H on each top Ge atom; site 1; (*Ge)(*GeH)₂GeH; bond to *Ge (a back bond)", "note": "Its own record lists a doubt.", "r²SCAN+rVV10": -1.19, "HSE06-D3(BJ)": -1.0, "rev-vdW-DF2": -1.04, "RPBE": -0.2}, {"member": "Ge(110), with one H on each top Ge atom; site 1; (*Ge)(*GeH)₂GeH; bond to *GeH (a chain bond)", "note": "Its own record lists a doubt.", "r²SCAN+rVV10": -1.31, "HSE06-D3(BJ)": -1.22, "rev-vdW-DF2": -1.15, "RPBE": -0.5, "ωB97M-V on a cluster": -1.11}, {"member": "Ge(111), with one H on each top Ge atom; site 1; (*Ge)₃GeH; bond to *Ge (a back bond)", "r²SCAN+rVV10": -0.99, "HSE06-D3(BJ)": -0.85, "rev-vdW-DF2": -0.83, "RPBE": -0.07, "ωB97M-V on a cluster": -0.77}, {"member": "Si(110), with one H on each top Si atom; site 1; (*Si)(*SiH)₂SiH; bond to *Si (a back bond)", "r²SCAN+rVV10": -1.3, "CCSD(T) on a cluster": -1.04, "HSE06-D3(BJ)": -1.13, "rev-vdW-DF2": -1.19, "RPBE": -0.28, "ωB97M-V on a cluster": -1.13}, {"member": "Si(110), with one H on each top Si atom; site 1; (*Si)(*SiH)₂SiH; bond to *SiH (a chain bond)", "r²SCAN+rVV10": -1.57, "CCSD(T) on a cluster": -1.36, "HSE06-D3(BJ)": -1.5, "rev-vdW-DF2": -1.47, "RPBE": -0.79, "ωB97M-V on a cluster": -1.46}], "agreement": {"margin": 0.03, "all methods but RPBE and ωB97M-V on a cluster and CCSD(T) on a cluster": {"on_each_member's_sign": {"agree": 7, "disagree": 0}, "on_each_pair's_order": {"agree": 20, "disagree": 1}}, "all methods": {"on_each_member's_sign": {"agree": 7, "disagree": 0}, "on_each_pair's_order": {"agree": 20, "disagree": 1}}, "HSE06-D3(BJ) against r²SCAN+rVV10": {"on_each_member's_sign": {"agree": 7, "disagree": 0}, "on_each_pair's_order": {"agree": 20, "disagree": 0, "too_close_to_tell": 1}, "mean_difference": 0.124, "mean_absolute_difference_as_percent_of_the_mean_size": 8.7, "mean_absolute_difference_in_changes_between_members_as_percent_of_their_mean_size": 12.8}, "rev-vdW-DF2 against r²SCAN+rVV10": {"on_each_member's_sign": {"agree": 7, "disagree": 0}, "on_each_pair's_order": {"agree": 20, "disagree": 0, "too_close_to_tell": 1}, "mean_difference": 0.141, "mean_absolute_difference_as_percent_of_the_mean_size": 9.9, "mean_absolute_difference_in_changes_between_members_as_percent_of_their_mean_size": 7.4}, "RPBE against r²SCAN+rVV10": {"on_each_member's_sign": {"agree": 7, "disagree": 0}, "on_each_pair's_order": {"agree": 20, "disagree": 0, "too_close_to_tell": 1}, "mean_difference": 0.873, "mean_absolute_difference_as_percent_of_the_mean_size": 60.9, "mean_absolute_difference_in_changes_between_members_as_percent_of_their_mean_size": 32.1}, "ωB97M-V on a cluster against r²SCAN+rVV10": {"on_each_member's_sign": {"agree": 6, "disagree": 0}, "on_each_pair's_order": {"agree": 14, "disagree": 0, "too_close_to_tell": 1}, "mean_difference": 0.188, "mean_absolute_difference_as_percent_of_the_mean_size": 12.8, "mean_absolute_difference_in_changes_between_members_as_percent_of_their_mean_size": 10.4}, "CCSD(T) on a cluster against r²SCAN+rVV10": {"on_each_member's_sign": {"agree": 2, "disagree": 0}, "on_each_pair's_order": {"agree": 1, "disagree": 0}, "mean_difference": 0.235, "mean_absolute_difference_as_percent_of_the_mean_size": 16.4, "mean_absolute_difference_in_changes_between_members_as_percent_of_their_mean_size": 18.5}}}]}